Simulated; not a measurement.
{"formula": "Tl2Mn2O7", "space_group": "Fd-3m", "property": "magnetic ground state among collinear orders", "method": {"name": "r²SCAN+U (U = 1.7 eV on Mn)", "program": "dft", "known_error": "On oxides and halides with a U in our tests, it told rightly whether a magnet has a net moment or is an antiferromagnet in 158 of 184, missed measured ordered moments by 0.3 μB on average, and gave an order to 10 of 11 that really have none. Its competing phases and elements may have used one too. Put on one zero, their energies agreed within 0.13 meV per atom in nine of ten, but about one magnetic run in fifty ended in another state."}, "notes": ["The moments are spins alone, and a site's is that within a sphere whose radius is about 0.4 of its atom's shortest bond.", "A label such as O1 counts that element's sites, in the structure's order.", "The values with spin–orbit coupling rest on a further run, with no atom moved and the spins started along c. All the others leave it out.", "In our tests on oxides, the gap in r²SCAN with a U missed measured ones by 0.5 eV on average, and was about as often too wide as too narrow."], "caution": "Some of these results are doubtful; see the notes after them.", "values": {"magnetic_order": "ferromagnetic", "kind_of_order_is_decided_in_this_method": true, "net_moment_μB_per_formula_unit": 6.0, "magnetisation_T": 0.57, "site_moments_μB": {"Mn": 2.7, "O1": 0.1, "O2": -0.07}, "with_spin_orbit": {"sizes_of_spin_moments_μB": {"Mn": 2.7}, "net_spin_moment_μB_per_formula_unit": 6.0}, "without_it_on_the_same_k_points": {"sizes_of_spin_moments_μB": {"Mn": 2.7}, "net_spin_moment_μB_per_formula_unit": 6.0}, "list_of_orders": [{"order": "parallel spins", "energy_meV_per_magnetic_atom": 0}, {"order": "spins opposed in 1/4 of the Mn–Mn pairs at 3.51 Å and half at 6.07 Å", "energy_meV_per_magnetic_atom": 12.7}, {"order": "spins opposed in 1/3 of the Mn–Mn pairs at 3.51 Å and 2/3 at 6.07 Å", "energy_meV_per_magnetic_atom": 19.7}, {"order": "spins opposed in 2/3 of the Mn–Mn pairs at 3.51 Å and 2/3 at 6.07 Å", "energy_meV_per_magnetic_atom": 36}]}, "measured": ["The measured magnetic order is ferromagnetic, by neutron diffraction, at low temperature (quoted by Gardner et al., arXiv:0906.3661, 2009).", "A real order can be non-collinear, or repeat over a longer distance than any of the few arrangements that are calculated.", "Measured: ordered moment 2.91 μB (for Mn, neutron diffraction).", "Measured: saturation magnetisation 0.4 T.", "Measured: saturation moment per atom 0.498 μB (pyrochlore)."], "structure": {"origin_choice": 2, "cell": {"a": 9.92}, "sites": [["Tl", "16c", 0, 0, 0], ["Mn", "16d", 0.5, 0.5, 0.5], ["O", "8a", 0.125, 0.125, 0.125], ["O", "48f", 0.4247, 0.125, 0.125]], "relaxed_in": "r²SCAN+U (U = 1.7 eV on Mn)", "starting_structure": "a calculated one from the Materials Project"}, "ground_state": {"method": "r²SCAN+U", "program": "dft", "energy_above_hull_meV_per_atom": 0}, "notes_on_the_results": {"notes": ["By their coarse meshes of k-points, the list's energies can be several meV off.", "This is the lowest state found from ten collinear starts. The list's distances and energies, per Mn, are from rougher runs with fewer k-points, on the structure relaxed from parallel spins. With the two compared states relaxed and with the full k-points, the best other state lies 12.3 meV per Mn higher. The gap depends on the magnetic order: on the k-points of the final runs in r²SCAN+U, an order with opposed spins at +12.3 meV per Mn has a gap about 0.7 eV wider than the given order's. The list leaves out further states, from +37 up.", "The electrons with a U may settle in several states, and this is the lowest that a search found in this cell."]}}